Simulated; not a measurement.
{"formula": "CrMn5", "space_group": "Cmmm", "property": "magnetocrystalline anisotropy and orbital moments", "method": {"name": "r²SCAN with spin–orbit coupling, in the projected form, by second variation, summed by tetrahedra", "program": "dft", "known_error": "On 20 ferromagnetic metals in our tests, given their measured structures and orders, it had the measured easy direction for 16 and the anisotropy constant within a factor of two for 10, but another order can reverse its sign. r²SCAN has no unique form for spins that can tilt. On 60 random magnets with small cells, in the DFT code but with smearing, older PAW data and coarser k-meshes, the spin–orbit part in its multicollinear form, which we trust less, differed from the projected form's by a median of 21%, and had the other sign for 6. In the projected form, second variation came within 10% of self-consistent runs for 56 of the 58 of those that had both."}, "notes": ["These values belong to the calculated collinear order, which may well not be the real one, and another order would have others.", "The anisotropy is for 0 K, and includes the dipolar energy. We haven't tested the orbital moments against measurements.", "The remaining notes are on the crystal's structure and ground state.", "r²SCAN puts the magnetic metals Cr, Fe and Co too low in energy beside many of their compounds, so one that has been made can seem unstable, most of all where that element is among its competing phases.", "r²SCAN can give a metal moments that are too large, or that the real one lacks, and can choose the wrong order.", "r²SCAN's large moments on Mn made several metals' volumes over 5% too large in our tests."], "caution": "The crystal's structure or ground state is in some doubt; see the notes after the results.", "structure": {"cell": {"a": 4.426, "b": 13.269, "c": 3.01}, "sites": [["Cr", "2a", 0, 0, 0], ["Mn", "2c", 0.5, 0, 0.5], ["Mn", "4i", 0, 0.3354, 0], ["Mn", "4j", 0, 0.1658, 0.5]], "relaxed_in": "r²SCAN", "starting_structure": "a calculated one from the Alexandria database"}, "values": {"anisotropy_constant_MJ_per_m3": 0.094, "anisotropy_energy_meV_per_magnetic_atom": 0.0087, "easy_axis": "c", "hard_axis": "b", "direction_is_clear_of_the_k_point_error": true, "orbital_moments_μB": {"spins along c": {"Cr": -0.016, "Mn1": 0.006, "Mn2": 0.007, "Mn3": 0.007}, "spins along a": {"Cr": -0.017, "Mn1": 0.004, "Mn2": 0.006, "Mn3": 0.008}}}, "ground_state": {"method": "r²SCAN", "program": "dft", "energy_above_hull_meV_per_atom": 6, "magnetic_order": "ferrimagnetic", "kind_of_order_is_decided_in_this_method": false}, "notes_on_the_results": {"notes": ["In the calculated order, spins are opposed in all of the Mn1–Mn2 pairs at 2.65 Å and in all of the Cr–Mn3 pairs at 2.67 Å. An element's sites are numbered as they come in the structure. The real crystal's pattern can be another.", "Spin–orbit coupling is added to the collinear state by second variation. In r²SCAN the spin moments within atomic spheres are Cr −3.15, Mn1 3.75, Mn2 −3.82, Mn3 3.80 μB. The magnetic atoms are taken to be those of Cr, Mn1, Mn2 and Mn3.", "The easiest direction is c. Spins along a cost 0.0087 meV per magnetic atom more, and along b, the hardest, 0.0131. The barrier between the first two is K = 0.094 MJ/m³, to within about 0.017 from the k-points and how they are summed.", "In meV per magnetic atom, the energy along a less that along c is made of −0.0111 from spin–orbit coupling in second variation with smearing, +0.0012 from removing the smearing and +0.0185 from the dipolar fields between the atoms (without a sample's shape). Half the change in each element's spin–orbit energy is Cr −0.0072, Mn −0.0040. That splits what two elements cause together equally between them, and would add up to the first part if second order were exact.", "Orbital moments are means over a site's atoms, projected on orthogonalised (Löwdin) atomic orbitals, in second variation, and positive where parallel to the atom's spin.", "The dipolar part is summed over the spin density of the run without spin–orbit coupling. It leaves out each atom's field on itself, taking an atom to be all the points that lie nearest to it. With touching spheres as the atoms, it would be +0.0184 meV per magnetic atom, in place of +0.0185.", "In its projected form, r²SCAN sees the spin density only along the direction that is being tested, so a tilt of the spins away from that direction has no exchange field.", "The finest k-mesh has 3,840 points. The directions' energies are summed on it by tetrahedra, which have no smearing but converge more slowly with the k-mesh. The density, the spin and orbital moments and the elements' shares have a Gaussian smearing of 0.1 eV. The PAW data and the cutoff, of 528 eV, are the defaults of the DFT code.", "The remaining notes are on the crystal's structure and ground state.", "The crystal's relaxation moved far from the starting structure.", "The magnetic order is undecided, since the lowest states are too close to rank with confidence."]}, "run_times": {"this_property": ["r²SCAN single point (6 atoms, 480 k-points, spin-polarised): 33 s on 4 vCPUs (Intel Xeon).", "NumPy and SciPy, dipolar sum over the spin density: 5 s on 4 vCPUs (Intel Xeon).", "r²SCAN single point with force-theorem magnetic anisotropy, continued from the converged state (6 atoms, 480 k-points, 3,840-point k-mesh for the non-self-consistent bands, spin-polarised): 4.9 min on 4 vCPUs (Intel Xeon).", "Together these used 22 vCPU-minutes."]}}